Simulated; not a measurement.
{"formula": "Y2Ir2O7", "space_group": "Fd-3m", "property": "dilute substitutional solute", "of": {"solute": "Cu"}, "method": {"name": "r²SCAN supercell, relaxed in a fixed cell and corrected for its strain", "program": "dft", "known_error": "In pure non-magnetic metals, plain r²SCAN missed 22 measured heats of solution by 0.13 eV on average and up to 0.5, 32 changes of volume by 0.6 Å³ and up to 3.8, with transition metals' the worst, and 18 bindings with a vacancy by 0.07 eV and up to 0.2, and all three heats at saturation were 0.3 to 0.7 eV too high; no compound was checked; no magnet was checked in this functional."}, "notes": ["One atom of Cu took the place of one of Y or Ir or O in a ferromagnetic supercell of 88 atoms that repeats every 10.2 Å, and the atoms were relaxed in the fixed cell. Each of four unlike sites was calculated.", "An element's sites are numbered in the order in which the structure lists them.", "The values leave out spin–orbit coupling.", "The remaining notes are on the crystal's structure and ground state.", "Without a U, r²SCAN can turn an insulating oxide or halide with moments into a metal.", "The magnetic orders were compared without spin–orbit coupling, which is strong on Ir, and can change which is lowest.", "r²SCAN can give a metal moments that are too large, or that the real one lacks, and can choose the wrong order."], "caution": "The crystal's structure or ground state is in some doubt; see the notes after the results.", "structure": {"origin_choice": 2, "cell": {"a": 10.164}, "sites": [["Y", "16c", 0, 0, 0], ["Ir", "16d", 0.5, 0.5, 0.5], ["O", "8a", 0.125, 0.125, 0.125], ["O", "48f", 0.4128, 0.125, 0.125]], "relaxed_in": "r²SCAN", "starting_structure": "a calculated one from the Materials Project"}, "values": {"replaces": "Y", "heat_of_solution_from_its_element_eV": 0.0, "chemical_potential_of_the_replaced_atom_for_that_heat_from_its_element_eV": -8.17, "heat_of_solution_at_saturation_eV": 0.44, "change_of_volume_Å3_per_solute_atom": -5.3, "solute_moment_μB": 0.1}, "ground_state": {"method": "r²SCAN", "program": "dft", "energy_above_hull_meV_per_atom": 0, "magnetic_order": "ferromagnetic"}, "notes_on_the_results": {"notes": ["Its heat of solution on Y is 0.00 eV, counted from fcc Cu (space group Fm-3m). That is for the growth of the host that favours the solute most, with a chemical potential, counted from the element at 0 K, of −8.17 eV for Y, in equilibrium with O₂ gas at 1000 K and 1 bar and solid IrO₂ from the Materials Project. The heat would be 0.08 eV on Ir, 4.77 eV on O2 and 7.07 eV on O1, in the growth that favours each. So those differences needn't be site preferences. The Cu prefers the site of Y to that of Ir by 0.22 eV where the host is grown poorest in Y, the site of Ir to that of Y by 0.06 eV where it is poorest in Ir, and the site of Y to that of Ir by 0.14 eV where it is poorest in O. At saturation the heat on Y is 0.44 eV, with chemical potentials, counted from the elements at 0 K, of −0.44 eV for Cu and −8.17 eV for Y, in equilibrium with O₂ gas at 1000 K and 1 bar, solid IrO₂ from the Materials Project and solid CuO from the Materials Project. The higher the heat at saturation, the less dissolves.", "With the Cu on Y, relaxing moves the nearest atoms: 8 O by between 0.28 Å inwards and 0.20 Å outwards. The Cu stays on the site, and as nearest neighbours has 8 O at 1.92 to 2.64 Å. By the cell's stress and the host's bulk modulus, each atom of Cu would shrink the crystal by 5.3 Å³, or 44% of a mean atom's volume. For the fixed cell's strain, 0.01 eV has been taken off its energy there. The Cu has a moment of 0.11 μB, along the host's. It changes the crystal's net moment by −4.56 μB.", "On Ir the Cu would change the volume by −1.4 Å³, has a moment of 0.89 μB along the host's, and has 6 O at 2.03 Å. On O2 it would change the volume by +7.7 Å³, ends 0.57 Å off the site, has next to no moment, and has 1 O at 2.09 Å and 2 Ir at 2.32 Å. On O1 it would change the volume by +7.9 Å³, ends 1.99 Å off the site, has next to no moment, and has 6 O at 2.11 to 2.41 Å.", "No site between the atoms was calculated. Each cell was relaxed again after the Cu had been pushed 0.3 Å off its place, so that no symmetry could hold it. That lowered the cell's energy by 0.05 eV for the lone Cu on Y and 2.10 eV for the lone Cu on O1, and the results above are for those forms. A lower form may still have been missed. Zero-point motion and the entropy of vibrations are left out.", "The remaining notes are on the crystal's structure and ground state.", "The Ir ions lie on a symmetry axis and, by a rough count from the net moment, may have their d level partly filled, and no run started from a Jahn–Teller distortion that alternates from ion to ion. So r²SCAN could have missed a gap that needs such a distortion, or an order of the orbitals or charges.", "Spin–orbit coupling takes the ground state's density of states at the Fermi level from 0.25 to 0.39 per eV per atom.", "Spin–orbit coupling takes the ground state's largest spin moment from 0.50 to 0.26 μB."]}, "run_times": {"this_property": ["Choice of a supercell: 3 s on 16 vCPUs (AMD EPYC).", "r²SCAN single point (22 atoms, 8×8×8 k-mesh, spin-polarised): 10 s on 16 vCPUs (AMD EPYC).", "r²SCAN single point, 20 runs (spin-polarised): from 13 s (22 atoms, 8×8×8 k-mesh) to 23 min (88 atoms, 128 k-points) on 16 vCPUs (AMD EPYC), summing to 72 min.", "r²SCAN relaxation in a fixed cell, 14 runs (88 atoms, 3×3×3 k-mesh, spin-polarised): from 57 s (7 steps) to 8.9 min (14 steps) on 16 vCPUs (AMD EPYC), summing to 45 min.", "Together these used 31 vCPU-hours.", "Its runs, timed or not, include those on the perfect crystal, but not any shared ones behind its elements' energies and its competing phases."]}}